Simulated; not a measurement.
{"formula": "TlTiO(PO4)", "space_group": "Pna2_1", "property": "band gap", "method": {"name": "HSE06, without phonons or spin–orbit coupling, but for the values that name the coupling", "program": "dft", "known_error": "In our tests on 25 oxides of early transition metals to which it gave 2 to 4 eV, HSE06 missed the measured gap, mostly an edge of absorption, by 0.4 eV on average, and was usually too wide."}, "notes": ["The change that spin–orbit coupling makes to the gap is from HSE06 made self-consistent with it.", "Coordinates of k are in the reciprocal axes of the conventional cell."], "values": {"band_gap_eV": 3.94, "gap_type": "direct", "valence_top_at": "Γ", "conduction_bottom_at": "Γ", "least_direct_gap_eV": 3.94, "band_gap_with_spin_orbit_eV": 3.93, "least_direct_gap_with_spin_orbit_eV": 3.93}, "structure": {"cell": {"a": 12.955, "b": 6.502, "c": 10.562}, "sites": [["Tl", "4a", 0.1026, 0.1925, 0], ["Tl", "4a", 0.1171, 0.788, 0.2446], ["Ti", "4a", 0.1298, 0.4997, 0.5689], ["Ti", "4a", 0.2448, 0.7643, 0.8199], ["P", "4a", 0.0016, 0.3369, 0.3135], ["P", "4a", 0.1815, 0.005, 0.5618], ["O", "4a", 0.0123, 0.5404, 0.6891], ["O", "4a", 0.0139, 0.4852, 0.425], ["O", "4a", 0.0937, 0.8026, 0.8343], ["O", "4a", 0.0999, 0.2056, 0.2969], ["O", "4a", 0.1146, 0.195, 0.5884], ["O", "4a", 0.1158, 0.8146, 0.5317], ["O", "4a", 0.2228, 0.4635, 0.4332], ["O", "4a", 0.2222, 0.5505, 0.6878], ["O", "4a", 0.2488, 0.4626, 0.1775], ["O", "4a", 0.2457, 0.5456, 0.9482]], "relaxed_in": "r²SCAN", "starting_structure": "a measured one from the Crystallography Open Database"}, "ground_state": {"method": "r²SCAN", "program": "dft", "energy_above_hull_meV_per_atom": 0, "band_gap_eV": 3.02, "band_gap_with_spin_orbit_eV": 3.0, "magnetic_order": "none"}, "notes_on_the_results": {"notes": ["The valence bands are as high at a point near k = (0, 0, 0.39), to within 0.01 eV."]}, "run_times": {"this_property": ["HSE06 single point with band energies (64 atoms, 8 k-points, bands at 6 k-points): 1.7 min on 32 vCPUs (Intel Xeon).", "HSE06 single point with band energies (64 atoms, 4 k-points, bands at 1 k-point): 29 s on 16 vCPUs (AMD EPYC).", "HSE06+SOC single point with band energies (64 atoms, 4 k-points, bands at 1 k-point): 5.9 min on 32 vCPUs (Intel Xeon).", "Together these used 4.2 vCPU-hours."]}}